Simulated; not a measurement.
{"formula": "CH3LaO7S", "space_group": "P4_3", "property": "large polarons", "method": {"name": "r²SCAN+rVV10, by Fröhlich's model and Feynman's solution of it, from the band masses, the Born charges and the vibrations at Γ, with the response to a field in r²SCAN", "program": "dft", "known_error": "In our tests on six simple semiconductors and halides, the electrons' coupling lay within 20% of the value that follows from measurements in five (listed by Devreese, arXiv:cond-mat/0004497) and was half of it in CuCl (whose measured phonon we took from memory), and holes, edges of d or f bands and compounds of Pb, Bi or Po weren't tested."}, "notes": ["Masses are in electron masses, at the polar phonons' energy from each band edge, and α is the Fröhlich coupling. The model leaves out short-range forces, which can trap a carrier whatever its α.", "The remaining notes are on the crystal's structure and ground state.", "The gap in r²SCAN+rVV10 is typically 20 to 30% too narrow, by our tests."], "structure": {"cell": {"a": 6.938, "c": 11.735}, "sites": [["La", "4a", 0.104, 0.3474, 0], ["H", "4a", -0.0042, 0.8268, 0.9583], ["H", "4a", 0.1768, 0.589, 0.7733], ["H", "4a", 0.3738, 0.5299, 0.8225], ["C", "4a", 0.0829, 0.8363, 0.0361], ["S", "4a", 0.2605, 0.3828, 0.3101], ["O", "4a", 0.0011, 0.8656, 0.3211], ["O", "4a", 0.1348, 0.4685, 0.3971], ["O", "4a", 0.1445, 0.3124, 0.2129], ["O", "4a", 0.1275, 0.6854, 0.0888], ["O", "4a", 0.2161, 0.6369, 0.6096], ["O", "4a", 0.24, 0.5548, 0.8443], ["O", "4a", 0.399, 0.5326, 0.2713]], "relaxed_in": "r²SCAN+rVV10", "starting_structure": "a measured one from the Crystallography Open Database"}, "values": {"electron_frohlich_coupling": null, "electron_polaron_binding_meV": null, "electron_polaron_mass_m_e": null, "hole_frohlich_coupling": 9.09, "hole_polaron_binding_meV": null, "hole_polaron_mass_m_e": null, "mean_longitudinal_polar_phonon_meV": 49}, "ground_state": {"method": "r²SCAN+rVV10", "program": "dft", "energy_above_hull_meV_per_atom": 29, "magnetic_order": "none"}, "notes_on_the_results": {"notes": ["ε∞ is 2.80 and ε₀ is 8.38, and 1/ε∞ − 1/ε₀, as a mean over directions, is 0.237. The longitudinal polar modes that screen most lie between 20 and 148 meV. One mean stands for them only roughly.", "Electrons, at M: the conductivity mass is 6.9, and α uses ⟨√m⟩² = 9.1. Summed over the polar modes, α is 13.05, and with a mean phonon of 49 meV the length √(ħ/2mω) is 2.9 Å. The polaron is bound by 1020 meV, and its mass is 8000. With the band's anisotropy, the coupling is taken to add to the polaron's mass as α = 16.31 would in a round band. By direction and band, the masses run from about 3.4 to 21 or more, so one mass stands for them only roughly. The polaron's binding and mass are unsure, since so strongly coupled a carrier may well trap itself and hop, which a large polaron's model doesn't describe. None of these numbers for the electrons counts as a value, since in r²SCAN+rVV10 another valley at Γ, or a flat stretch of the band, lies within 0.05 eV of their edge, and the model leaves that out.", "Holes, at M: the conductivity mass is 3.9, and α uses ⟨√m⟩² = 4.4. Summed over the polar modes, α is 9.09, and with a mean phonon of 49 meV the length √(ħ/2mω) is 4.2 Å. The polaron is bound by 569 meV, and its mass is 400. By direction and band, the masses run from about 2.4 to 9.5 or more, so one mass stands for them only roughly. The polaron's binding and mass count as no value, since so strongly coupled a carrier may well trap itself and hop, which a large polaron's model doesn't describe."]}, "run_times": {"this_property": ["r²SCAN+rVV10 finite-difference Γ-point phonons with their ground state (52 atoms, 16 k-points): 13 min on 16 vCPUs (Intel Xeon).", "r²SCAN DFPT permittivity and Born charges with their ground state (52 atoms, 16 k-points, further k-points of its own for the field's response): 30 s on 16 vCPUs (Intel Xeon).", "r²SCAN+rVV10 single point with band energies, 4 runs (52 atoms, 16 k-points): from 13 s (bands at 3 k-points) to 60 s (bands at 49 k-points) on 16 vCPUs (Intel Xeon), summing to 1.8 min.", "Together these used 4.1 vCPU-hours."]}}